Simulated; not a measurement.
{"formula": "Na2PbCeSe4", "space_group": "P2/m", "property": "effective masses", "method": {"name": "r²SCAN+rVV10 without spin–orbit coupling or phonons, as the bare bands' conductivity masses, averaged over each edge's carriers at 300 K", "program": "The DFT code and BoltzTraP2 26.3.1"}, "notes": ["A carrier's mass is the harmonic mean over directions.", "The distance to the next band is the least at one k-point, among the states within 0.1 eV of the edge.", "Spin–orbit coupling on its heavy atoms can change the masses markedly.", "Values are capped at 50 mₑ. A heavier mass is only rough, and the interpolation's noise can make it far too light.", "Coordinates of k are in the reciprocal axes of the conventional cell.", "The remaining notes are on the crystal's structure and ground state.", "r²SCAN leaves the 4f electron of trivalent Ce at the Fermi level, which can make an insulator a metal. A partly filled 4f shell has several states in r²SCAN, and a calculation can end in one that is up to 0.1 eV per atom above the lowest.", "The ground state's two gaps alone don't show whether spin–orbit coupling has inverted the bands.", "Without spin–orbit coupling, the gap in r²SCAN+rVV10 of a compound of Pb, Bi or Po can be far wider than the real one, as it is in PbTe and Bi₂Te₃.", "With spin–orbit coupling a gap in r²SCAN+rVV10 is usually too narrow, unless the bands are inverted, so it needn't be nearer the real one than the gap without."], "caution": "Some of these results are doubtful; see the notes after them.", "structure": {"cell": {"a": 7.214, "b": 4.254, "c": 7.428, "beta": 109.41}, "sites": [["Na", "1a", 0, 0, 0], ["Na", "1f", 0, 0.5, 0.5], ["Pb", "1e", 0.5, 0.5, 0], ["Ce", "1g", 0.5, 0, 0.5], ["Se", "2m", 0.2601, 0, 0.7327], ["Se", "2n", 0.2643, 0.5, 0.2684]], "relaxed_in": "r²SCAN+rVV10", "starting_structure": "a calculated one from the Alexandria database"}, "values": {"electron_mass_mₑ": 19, "electron_masses_by_direction_mₑ": {"along b": 6.4, "at 11° from [101]": "over 50", "at 13° from [10−1]": "over 50"}, "electron_density_of_states_mass_mₑ": 31, "effective_density_of_conduction_states_at_300_K_per_cm3": 4.3e+21, "conduction_bottom_at": "zone-boundary point k = (0.5, 0.5, 0)", "distance_to_the_next_conduction_band_eV": 0.0, "hole_mass_mₑ": 1.1, "hole_masses_by_direction_mₑ": {"at 3° from the normal to the ab plane": 0.51, "along b": 1.9, "at 3° from a": 3.6}, "hole_density_of_states_mass_mₑ": 2.3, "effective_density_of_valence_states_at_300_K_per_cm3": 8.8e+19, "valence_top_at": "near k = (0, 0.06, 0.5)", "distance_to_the_next_valence_band_eV": 0.7}, "ground_state": {"method": "r²SCAN+rVV10", "program": "dft", "energy_above_hull_meV_per_atom": 13, "magnetic_order": "none"}, "notes_on_the_results": {"notes": ["Electrons, whose edge lies at the zone-boundary point k = (0.5, 0.5, 0): 6.37 mₑ along b, 880 at 11° from [101] and 1300 at 13° from [10−1], with a harmonic mean of 18.9. Their density-of-states mass, with all bands and valleys, is 30.8 mₑ. At the edge's own wavevector, the next band lies 0.01 eV higher. Among the states within 0.1 eV of the edge, that vertical distance falls to zero.", "The gap of these bands, 0.42 eV, is well under HSE06's with spin–orbit coupling, 0.95, so their edges may be other states than the real ones, or have other shapes.", "The conduction band may be cerium's 4f, which r²SCAN misplaces.", "The interpolation failed our checks on a uniform k-mesh of 240 points, so these masses are from one of 686, with any finer points near the band edges.", "The remaining notes are on the crystal's structure and ground state.", "Its Ce comes out tetravalent, with no moment, which is doubtful in a compound without N, O, F or Cl: in our tests Ce was trivalent in all 30 such compounds that had a gap and a measured structure, though most of their formulas ask for that. So the real crystal, if it exists, may have moments on Ce, and then a narrower gap or none, whatever the method's usual error."], "on_the_method": {"known_error": "We have no test on bands as narrow as its electrons', whose masses depend strongly on the functional, and whose real carriers often hop as small polarons."}}, "run_times": {"this_property": ["r²SCAN+rVV10 single point with band energies, 10 runs (8 atoms, 120 k-points): from 9 s (bands at 72 k-points) to 35 s (bands at 200 k-points) on 16 vCPUs, summing to 3.3 min.", "r²SCAN+rVV10 single point with band energies, 3 runs (8 atoms, 120 k-points): from 14 s (bands at 1 k-point) to 18 s (bands at 26 k-points) on 4 vCPUs (Intel Xeon), summing to 46 s.", "BoltzTraP2, band interpolation and Boltzmann transport (8 atoms, 8 bands, 582 irreducible k-points): 7 s on 4 vCPUs (Intel Xeon).", "BoltzTraP2, band interpolation and Boltzmann transport (8 atoms, 8 bands, 1,714 irreducible k-points): 3.2 min on 32 vCPUs (AMD EPYC).", "Together these used 2.7 vCPU-hours."]}}